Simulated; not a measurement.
{"formula": "AlTaO4", "space_group": "C2/m", "property": "orbital make-up of the electronic states", "method": {"name": "r²SCAN, with Löwdin's projections of the states", "program": "our DFT code", "known_error": "In our tests on 61 crystals, our DFT code and VASP agreed within 0.05 eV on a centre and 1 point on a share nine times in ten, but another choice of orbitals often changes a share by 10 to 60% of itself, and typically moves a centre by 0.1 eV, or by 0.3 for an early metal's d and 0.7 for a metal's p."}, "notes": ["Our DFT code projects the states on free atoms' orbitals, made orthogonal by Löwdin's method, and our own script averages over energy, so counts and shares are approximate.", "A shell's centre is the mean energy of the middle 80% of its filled states, over all its element's atoms, and its marks are the means around their 10% and 90% points. Its count includes its share of the bonds, so a formally empty shell has one too.", "What a shell has below the lowest energy that is counted, as in the 2s bands of N, O and F, is left out, so its count can be short.", "Energies are from the valence-band top, and states are counted down to −12 eV. A shell may have gaps between its marks, so its centre is a mean and needn't be a level. Weight in a distant band can pull a mark far out, and the centre too.", "The shares of the highest filled and the lowest empty state are means over any states that are degenerate with them. Those within 0.3 eV can differ, since a flatter band nearby can outweigh that state.", "The rest of the states lies in shells that aren't named, such as most elements' outer s, or in no orbital, as between the atoms. Most metals' empty p shells aren't projected on, so their neighbours' counts and shares take in part of that weight.", "These states are calculated without spin–orbit coupling, which would split Ta 5d.", "The remaining notes are on the crystal's structure and ground state.", "A real form can lie above another if it is made at high pressure or temperature. DFT can also misrank two forms, as r²SCAN puts rutile above anatase, and hcp Co above bcc.", "In a wide-gap oxide of Ti, V, Nb, Ta, Mo or W, the gap in r²SCAN is typically 0 to 15% below the measured edge of absorption, by our tests."], "structure": {"cell": {"a": 12.13, "b": 3.778, "c": 6.457, "beta": 107.69}, "sites": [["Al", "4i", 0.201, 0, 0.3208], ["Ta", "4i", 0.1057, 0, 0.7335], ["O", "4i", 0.0576, 0, 0.3646], ["O", "4i", 0.1414, 0, 0.0261], ["O", "4i", 0.2623, 0, 0.642], ["O", "4i", 0.3585, 0, 0.2975]], "relaxed_in": "r²SCAN", "starting_structure": "a measured one from the Crystallography Open Database"}, "values": {"filled_shells": {"Al 3p": {"electrons_per_atom": 0.6, "centre_eV": -3.65, "lower_mark_eV": -5.3, "upper_mark_eV": -1.5}, "Ta 5d": {"electrons_per_atom": 2.3, "centre_eV": -3.5, "lower_mark_eV": -5.4, "upper_mark_eV": -1.3}, "O 2p": {"electrons_per_atom": 5.0, "centre_eV": -2.33, "lower_mark_eV": -5.0, "upper_mark_eV": -0.5}}, "shares_within_0.3_eV_of_the_valence_band_top_percent": {"O 2p": 97, "Ta 5d": 1, "the rest": 1}, "shares_within_0.3_eV_of_the_conduction_band_bottom_percent": {"Ta 5d": 82, "O 2p": 15, "Al 3p": 1, "the rest": 2}, "shares_of_the_highest_filled_state_percent": {"O 2p": 98, "the rest": 1}, "shares_of_the_lowest_empty_state_percent": {"Ta 5d": 85, "O 2p": 13, "the rest": 2}}, "ground_state": {"method": "r²SCAN", "program": "our DFT code", "energy_above_hull_meV_per_atom": 7, "magnetic_order": "none"}, "notes_on_the_results": {"notes": ["The remaining notes are on the crystal's structure and ground state.", "The crystal lies 7 meV per atom above another structure of this formula, a measured one (COD 9004254) in space group Pbcn."]}, "run_times": {"this_property": ["Our DFT code, r²SCAN single point with density of states (12 atoms, 196 k-points, 2,304-point k-mesh for the density of states): 26 s on 16 vCPUs (AMD EPYC)."]}}